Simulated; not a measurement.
{"formula": "FeAsS", "space_group": "P2_1/c", "property": "electronic permittivity and Born charges", "method": {"name": "HSE06 perturbation theory, with the ions held, on the structure from r²SCAN", "program": "dft", "known_error": "In our tests of HSE06 on 19 crystals without moments, the electronic permittivity was typically 2% from the measured one, and at worst 35% too low."}, "notes": ["The structure's stability wasn't tested in HSE06."], "caution": "Some of these results are doubtful; see the notes after them.", "structure": {"cell": {"a": 5.697, "b": 5.643, "c": 5.714, "beta": 111.72}, "sites": [["Fe", "4e", 0.2126, 0.0087, 0.2038], ["As", "4e", 0.3527, 0.6304, 0.1288], ["S", "4e", 0.1523, 0.1304, 0.8225]], "relaxed_in": "r²SCAN", "starting_structure": "a measured one from the Crystallography Open Database"}, "values": {"electronic_permittivity": null, "refractive_index": null, "principal_refractive_indices": null, "birefringence": null, "reflectance_below_the_gap": null, "electronic_polarisability_Å3_per_formula_unit": null, "electronic_permittivity_tensor": null, "born_charges_e": null}, "ground_state": {"method": "r²SCAN", "program": "dft", "energy_above_hull_meV_per_atom": 5, "magnetic_order": "none"}, "notes_on_the_results": {"notes": ["The numbers that follow are only as calculated, and are too unsure to count as results. The response to a field didn't converge with the k-points of our usual mesh, and no finer one was run.", "Electronic permittivity ε∞, with the ions held: 15.11 along b, and from 16.89 to 20.37 in the plane of a and c, with a mean of 17.46. Well below the gap and above the vibrations, the mean gives a refractive index of 4.178, and the birefringence is 0.626.", "Born charges in e, as means over directions: Fe −4.87 (principal values −6.26, −4.68 and −3.67), As +2.85 (principal values +2.18, +2.94 and +3.42), S +2.02 (principal values +1.19, +1.94 and +2.93).", "Where the gap without exact exchange is narrow or closed, as it is here, HSE06's electronic permittivity can be far off.", "The remaining notes are on the crystal's structure and ground state.", "At its size, the gap in r²SCAN is typically 20 to 40% too narrow, by our tests, and can be under half the real one."]}, "run_times": {"this_property": ["HSE06 single point (12 atoms, 48 k-points): 24 s on 16 vCPUs (AMD EPYC).", "HSE06 DFPT permittivity and Born charges with their ground state (12 atoms, 48 k-points): 20 min on 16 vCPUs (AMD EPYC).", "Together these used 5.5 vCPU-hours."]}}